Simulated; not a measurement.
{"formula": "Y3Sc2Zn3", "space_group": "Immm", "property": "magnetic ground state among collinear orders", "method": {"name": "r²SCAN", "program": "dft", "known_error": "On metals with no moment on V to Ni or in an f shell in our tests, it told rightly whether a magnet has a net moment or is an antiferromagnet in 4 of 7, gave moments to 7 of 18 that have no magnetic order, and made weak magnets' moments several times too large. Its competing phases and elements may have used any of our builds. Put on one zero, their energies agreed within 0.13 meV per atom in nine of ten, but about one magnetic run in fifty ended in another state."}, "structure": {"cell": {"a": 3.515, "b": 5.059, "c": 20.888}, "sites": [["Y", "2a", 0, 0, 0], ["Y", "4j", 0.5, 0, 0.3786], ["Sc", "4i", 0, 0, 0.2307], ["Zn", "2c", 0.5, 0.5, 0], ["Zn", "4j", 0.5, 0, 0.1233]], "relaxed_in": "r²SCAN", "starting_structure": "a calculated one from the Alexandria database"}, "values": {"magnetic_order": "none", "kind_of_order_is_decided_in_this_method": true, "net_moment_μB_per_formula_unit": 0.0}, "ground_state": {"method": "r²SCAN", "program": "dft", "energy_above_hull_meV_per_atom": 29}, "notes_on_the_results": {"notes": ["No lower state came from starting with parallel or opposed spins."]}}